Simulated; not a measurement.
{"formula": "Ti3Br7Cl", "space_group": "Cm", "property": "magnetic ground state among collinear orders", "method": {"name": "r²SCAN+U+rVV10 (U = 1.4 eV on Ti)", "program": "dft", "known_error": "On oxides and halides with a U in our tests, it told rightly whether a magnet has a net moment or is an antiferromagnet in 158 of 184, missed measured ordered moments by 0.3 μB on average, and gave an order to 10 of 11 that really have none. Its competing phases and elements may have used any of our builds. Put on one zero, their energies agreed within 0.13 meV per atom in nine of ten, but about one magnetic run in fifty ended in another state."}, "notes": ["The moments are spins alone, and a site's is that within a sphere whose radius is about 0.4 of its atom's shortest bond.", "A label such as Ti2 counts that element's sites, in the structure's order.", "In our tests on five chlorides and bromides, the gap in r²SCAN with a U was up to 1.5 eV too narrow.", "With a U, an order of the d orbitals can distort a crystal far more than it really does."], "caution": "Some of these results are doubtful; see the notes after them.", "structure": {"cell": {"a": 12.793, "b": 7.57, "c": 6.132, "beta": 90.19}, "sites": [["Ti", "2a", 0, 0, 0], ["Ti", "4b", 0.2468, 0.2475, 0.9986], ["Br", "2a", 0.329, 0, 0.7604], ["Br", "2a", 0.6653, 0, 0.2327], ["Br", "2a", 0.8263, 0, 0.7476], ["Br", "4b", 0.0856, 0.2467, 0.7528], ["Br", "4b", 0.4097, 0.2517, 0.2409], ["Cl", "2a", 0.1708, 0, 0.2262]], "relaxed_in": "r²SCAN+U+rVV10 (U = 1.4 eV on Ti)", "starting_structure": "a calculated one from the Alexandria database"}, "values": {"magnetic_order": "ferromagnetic", "kind_of_order_is_decided_in_this_method": false, "net_moment_μB_per_formula_unit": 4.0, "magnetisation_T": 0.16, "site_moments_μB": {"Ti2": 0.96, "Ti1": 1.44}, "list_of_orders": [{"order": "parallel spins", "energy_meV_per_magnetic_atom": 0}, {"order": "spins opposed in none of the Ti1–Ti2 pairs at 3.67 Å, none at 3.76 Å and all of the Ti2–Ti2 pairs at 6.13 Å", "energy_meV_per_magnetic_atom": 0.3}, {"order": "spins opposed in none of the Ti1–Ti2 pairs at 3.67 Å, half at 3.76 Å and all of the Ti2–Ti2 pairs at 6.13 Å", "energy_meV_per_magnetic_atom": 3.7}, {"order": "spins opposed in all of the Ti1–Ti2 pairs at 3.67 Å, none at 3.76 Å and none of the Ti2–Ti2 pairs at 6.13 Å", "energy_meV_per_magnetic_atom": 11.1}]}, "ground_state": {"method": "r²SCAN+U+rVV10", "program": "dft", "energy_above_hull_meV_per_atom": 10}, "notes_on_the_results": {"notes": ["By their coarse meshes of k-points, the list's energies can be several meV off.", "The crystal's relaxation began in space group P3m1 with 11 atoms in the primitive cell, and didn't keep that symmetry.", "The magnetic order is undecided, since the lowest states are too close to rank with confidence. One of them has opposed spins and no net moment, and the values are for another.", "This is the lowest state found from 18 collinear starts. The list's distances and energies, per Ti, are from rougher runs with fewer k-points, on the structure relaxed from parallel spins. With the full k-points, and relaxed only where that promised a gain, the best other state lies 0.3 meV per Ti higher. In the rougher runs, an opposed order at +3.7 meV per Ti has a gap in r²SCAN+U+rVV10 that is 0.15 eV wider than parallel spins'. The list leaves out further states, from +7.9 up.", "The electrons with a U may settle in several states, and this is the lowest that a search found in this cell. The orbitals with a U have less symmetry than the starting structure, and the atoms were free to follow. A run that starts from free atoms' orbitals, with high parallel spins, ends instead in a metal. That lies 38 meV per atom above the lowest state that a search of the orbitals finds, with both on a starting guess that a learned potential had relaxed and DFT hadn't."]}}